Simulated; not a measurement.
{"material": "amorphous SiO₂/largely crystalline HfO₂ with an oxide layer of 75% Al and 25% Eu", "family": "dipole layers between amorphous silica and largely crystalline hafnia", "design": {"dopant": "Eu", "codopant": "Al", "share": 75}, "added_cations_1e14_per_cm2": {"Al": 5.44, "Eu": 1.81}, "method": "Learned potentials made this structure. NEP89 quenched the two films, and PET-MAD relaxed them, and then, with every mass set to 25 u, melted the middle of the stack at 5000 K, held it at 3200 K for 4.5 ps, cooled it to 1400 K in 9 ps and then to 100 K, and relaxed it. r²SCAN in VASP at 420 eV (PAW, Γ point, dipole correction) then relaxed it for up to 12 steps, towards 0.12 eV/Å. Atoms tagged 0 stayed where the potentials put them, and those tagged 2 moved as one body. A threshold shift is the vacuum step of a blank, which is the same stack with a layer of HfO₂, less this stack's. The learned potential is poor for open 4f shells, so it melted Y in place of Eu, and only the DFT relaxation tells the two apart. There Eu is trivalent, with its 4f electrons held in the core, so their levels are left out of the gap. Our DFT code has no PAW file of Eu, Gd or Yb with 4f in the core, so VASP calculated these cells. The undoped ones are our DFT code's.", "check_against_measurements": "This method missed its check: for six elements, differences between mean shifts were 0.32 V off, where 0.25 was allowed and predicting no change gives 0.44. That supports a large change's direction, and not its size. The other quantities are unchecked. Measured with Al alone, in other stacks: +40 mV for each 10¹⁴/cm² (Suarez-Segovia et al., IEEE Electron Device Letters), and +0.12 V for 0.56 nm of its oxide (Zheng et al., IEEE Transactions on Electron Devices, 2022). No measured shift was compared for Eu.", "limits": "There is no silicon channel, gate metal or fixed charge, and the layer was put at the interface by hand. The potentials have no explicit long-range electrostatics. PET-MAD's energies favour large dipoles more than r²SCAN's do, so it probably exaggerates differences between layers. The slab's free faces can set its gap. The melt's height is fixed by an assumed volume for each oxide, which the added thickness mostly repeats.", "note": "This is one small glass. Its step scatters from glass to glass by 0.6 to 1.2 V, depending on the layer, so only the mean of many is a prediction. A state's shares are of its weight inside VASP's PAW spheres, and another division would give other shares.", "zero_of_the_shifts": "The blank only adds HfO₂ to HfO₂, which should shift nothing, yet its vacuum step lies 0.26 ± 0.05 V from that of the stack with no layer, for an unknown cause. So the zero of these shifts is unsure by about that much, and those from the blank were mostly more negative than the measured ones.", "threshold_shift_of_all_cells_V": {"mean": 0.061, "standard_error": 0.088, "cells": 125, "mean_from_the_stack_with_no_layer": 0.329}, "r2SCAN": {"vacuum_step_hafnia_less_silica_eV": -1.138, "slab_gap_eV": 4.325, "highest_filled_state_shares": {"Si": 0.0, "O": 0.96, "Hf": 0.03, "Eu": 0.0, "Al": 0.01}, "lowest_empty_state_shares": {"Si": 0.0, "O": 0.14, "Hf": 0.86, "Eu": 0.0, "Al": 0.0}, "threshold_shift_V": -0.129, "largest_force_left_eV_per_angstrom": 0.106, "dopants": {"Al": {"effective_coordination_number": 3.88, "oxygen_bond_angstrom": 1.769, "share_of_its_oxygens_on_Si": 0.5, "share_of_its_oxygens_on_Hf": 0.44}, "Eu": {"effective_coordination_number": 4.91, "oxygen_bond_angstrom": 2.271, "share_of_its_oxygens_on_Si": 0.67, "share_of_its_oxygens_on_Hf": 0.0}}, "Si_O_Si_bridges": 38, "oxygens_on_one_Si": 20, "O_O_bonds": 0}, "structure_from_the_learned_potentials": {"cell_angstrom": [10.5, 10.5, 29.0], "elements": "Si O Si O O O O O O Si O O Si O O O Si O O O Si O O O Si O O O O O Si O Si Si Si Si Si Si O O O O O Si Si O O O Si O O Si O Si Si O O Si O Si O O O O Si O O O O O Si O O O O Hf O O O O Hf O O Hf O Hf Hf O O O O O Hf O Hf O Hf O Hf Hf Hf O Hf O Hf O Hf O Hf O O Hf O O Hf O Hf O O O O O O Hf Hf Hf Hf O O O O Hf O O O O O O O O O Hf O O Eu Al O O O O O O O O O Al Al O Al Al O O Eu Al", "tags": "11010110011110111000000011111010111100011100100100101001100110111001000112222112122212121111211211121212221122211211221112111221122222221111221211111111111111111111", "positions_angstrom": [[8.026, 4.309, 9.643], [6.349, 8.935, 17.92], [9.562, 9.841, 6.689], [1.458, 6.983, 11.232], [8.583, 8.67, 6.081], [0.066, 9.07, 12.19], [2.3, 4.573, 11.941], [3.155, 3.699, 8.244], [9.185, 4.072, 5.984], [1.402, 4.038, 13.15], [3.946, 0.491, 9.634], [4.009, 9.575, 18.772], [8.166, 7.418, 9.648], [2.905, 9.26, 7.977], [4.344, 8.508, 10.225], [6.8, 4.536, 10.617], [3.215, 9.518, 9.534], [1.441, 1.63, 7.68], [7.373, 2.01, 6.164], [2.531, 6.176, 7.694], [7.741, 3.559, 6.615], [5.068, 5.57, 7.974], [2.299, 7.861, 5.754], [6.284, 1.317, 8.435], [2.177, 1.232, 16.626], [1.196, 2.864, 9.966], [9.675, 8.055, 10.01], [3.9, 6.418, 12.569], [5.621, 2.085, 11.044], [8.574, 0.166, 7.706], [7.9, 8.689, 18.331], [7.752, 3.458, 8.271], [5.746, 8.756, 11.07], [5.499, 1.011, 9.839], [2.777, 6.038, 11.458], [7.897, 2.908, 15.032], [7.122, 0.737, 7.179], [2.515, 6.272, 6.077], [0.587, 4.054, 7.7], [0.884, 2.148, 16.296], [7.603, 1.69, 16.043], [3.526, 5.698, 10.063], [2.121, 0.061, 5.776], [1.067, 1.28, 6.111], [9.968, 0.006, 12.634], [4.037, 5.784, 5.6], [10.129, 0.573, 5.777], [1.735, 9.319, 10.201], [3.575, 5.255, 8.528], [0.416, 9.106, 7.201], [5.907, 5.67, 14.396], [7.108, 8.424, 6.78], [10.396, 1.204, 11.598], [5.492, 5.781, 6.414], [1.964, 9.177, 6.651], [6.997, 7.714, 10.817], [5.721, 6.373, 17.437], [1.657, 3.068, 8.416], [7.347, 8.009, 8.34], [10.441, 2.737, 11.011], [8.535, 5.856, 9.358], [6.373, 9.893, 6.621], [0.058, 3.672, 12.336], [9.111, 3.285, 10.315], [0.598, 8.326, 10.85], [0.985, 2.749, 5.402], [1.237, 5.369, 5.528], [6.314, 10.222, 10.532], [6.233, 7.219, 6.148], [6.572, 4.59, 6.088], [0.334, 4.105, 6.099], [8.418, 0.026, 12.898], [9.146, 9.59, 17.696], [2.379, 8.16, 21.778], [0.616, 3.226, 23.593], [4.128, 7.046, 22.064], [5.873, 5.64, 21.579], [9.434, 2.923, 14.584], [9.517, 1.658, 18.014], [7.632, 0.42, 23.53], [5.845, 0.118, 19.399], [4.124, 3.23, 23.591], [0.622, 0.418, 23.535], [4.121, 1.795, 22.066], [0.723, 7.918, 15.802], [0.628, 7.043, 22.071], [9.457, 5.736, 19.407], [7.619, 3.229, 23.589], [4.831, 4.011, 16.437], [1.299, 5.046, 14.402], [0.576, 7.032, 19.892], [4.195, 1.377, 20.001], [9.37, 4.379, 23.166], [2.455, 7.271, 17.827], [4.357, 2.989, 17.957], [2.366, 0.383, 21.581], [0.291, 8.104, 17.818], [3.91, 4.375, 19.39], [9.48, 0.306, 19.442], [2.37, 4.378, 23.166], [4.446, 8.018, 17.216], [5.871, 2.911, 21.771], [1.66, 5.921, 16.172], [4.12, 5.67, 23.532], [0.618, 1.793, 22.064], [4.134, 8.478, 23.593], [7.638, 2.554, 17.873], [0.629, 1.622, 19.96], [5.873, 4.38, 23.16], [7.627, 8.479, 23.59], [5.878, 8.163, 21.769], [5.71, 5.603, 19.45], [0.737, 4.446, 19.807], [9.371, 5.639, 21.585], [2.326, 5.713, 19.337], [6.978, 2.833, 13.67], [9.381, 9.631, 23.162], [9.381, 8.161, 21.777], [4.124, 6.847, 19.909], [7.568, 4.166, 16.08], [0.794, 9.641, 19.155], [0.632, 8.476, 23.598], [7.544, 6.359, 19.981], [2.511, 0.158, 19.565], [0.484, 3.076, 18.402], [7.623, 1.795, 22.06], [5.88, 9.628, 23.161], [6.262, 3.846, 18.681], [4.669, 8.982, 15.597], [5.875, 0.386, 21.579], [7.619, 5.672, 23.538], [7.627, 7.046, 22.065], [4.124, 0.42, 23.534], [2.369, 2.907, 21.781], [9.376, 0.386, 21.574], [2.364, 5.635, 21.583], [8.781, 7.33, 18.146], [0.2, 6.05, 17.6], [5.77, 1.44, 17.943], [9.096, 4.005, 18.474], [0.622, 5.668, 23.543], [2.379, 9.629, 23.166], [7.623, 1.476, 19.79], [9.37, 2.913, 21.772], [5.902, 4.264, 12.444], [4.232, 9.558, 13.974], [3.504, 6.467, 15.617], [0.247, 0.22, 14.142], [4.084, 3.905, 13.756], [2.423, 1.672, 18.188], [4.495, 0.861, 13.737], [2.089, 4.366, 17.534], [5.431, 9.113, 12.638], [1.829, 2.541, 13.802], [2.583, 9.162, 13.763], [4.156, 5.703, 14.183], [1.343, 9.339, 14.897], [7.804, 9.438, 19.789], [3.649, 2.306, 14.296], [0.305, 1.943, 14.662], [1.847, 10.194, 16.403], [3.504, 1.855, 15.995], [6.479, 0.81, 12.691], [6.092, 5.16, 16.087]]}, "structure_after_r2SCAN": {"cell_angstrom": [10.5, 10.5, 29.0], "elements": "Si O Si O O O O O O Si O O Si O O O Si O O O Si O O O Si O O O O O Si O Si Si Si Si Si Si O O O O O Si Si O O O Si O O Si O Si Si O O Si O Si O O O O Si O O O O O Si O O O O Hf O O O O Hf O O Hf O Hf Hf O O O O O Hf O Hf O Hf O Hf Hf Hf O Hf O Hf O Hf O Hf O O Hf O O Hf O Hf O O O O O O Hf Hf Hf Hf O O O O Hf O O O O O O O O O Hf O O Eu Al O O O O O O O O O Al Al O Al Al O O Eu Al", "tags": "11010110011110111000000011111010111100011100100100101001100110111001000112222112122212121111211211121212221122211211221112111221122222221111221211111111111111111111", "positions_angstrom": [[8.024, 4.329, 9.611], [6.236, 8.771, 17.741], [9.562, 9.841, 6.689], [1.413, 6.924, 11.132], [8.583, 8.67, 6.081], [0.035, 8.996, 12.12], [2.255, 4.506, 11.811], [3.155, 3.699, 8.244], [9.185, 4.072, 5.984], [1.39, 3.958, 13.041], [3.938, 0.482, 9.639], [3.904, 9.398, 18.58], [8.185, 7.408, 9.621], [2.905, 9.26, 7.977], [4.361, 8.477, 10.156], [6.74, 4.617, 10.479], [3.224, 9.506, 9.526], [1.441, 1.63, 7.68], [7.373, 2.01, 6.164], [2.531, 6.176, 7.694], [7.741, 3.559, 6.615], [5.068, 5.57, 7.974], [2.299, 7.861, 5.754], [6.284, 1.317, 8.435], [2.105, 1.122, 16.478], [1.148, 2.829, 9.941], [9.687, 8.069, 9.916], [3.807, 6.361, 12.556], [5.599, 2.083, 11.022], [8.574, 0.166, 7.706], [7.786, 8.524, 18.146], [7.752, 3.458, 8.271], [5.748, 8.714, 11.024], [5.492, 0.997, 9.827], [2.725, 5.997, 11.412], [7.836, 2.876, 14.891], [7.122, 0.737, 7.179], [2.515, 6.272, 6.077], [0.587, 4.054, 7.7], [0.804, 2.03, 16.158], [7.485, 1.611, 15.831], [3.561, 5.688, 10.06], [2.121, 0.061, 5.776], [1.067, 1.28, 6.111], [9.915, -0.078, 12.546], [4.037, 5.784, 5.6], [10.129, 0.573, 5.777], [1.751, 9.304, 10.2], [3.575, 5.255, 8.528], [0.416, 9.106, 7.201], [5.814, 5.588, 14.304], [7.108, 8.424, 6.78], [10.319, 1.151, 11.533], [5.492, 5.781, 6.414], [1.964, 9.177, 6.651], [7.022, 7.698, 10.793], [5.632, 6.236, 17.296], [1.657, 3.068, 8.416], [7.347, 8.009, 8.34], [10.38, 2.689, 10.963], [8.592, 5.853, 9.333], [6.373, 9.893, 6.621], [0.015, 3.636, 12.27], [9.041, 3.264, 10.314], [0.595, 8.296, 10.776], [0.985, 2.749, 5.402], [1.237, 5.369, 5.528], [6.294, 10.203, 10.519], [6.233, 7.219, 6.148], [6.572, 4.59, 6.088], [0.334, 4.105, 6.099], [8.372, -0.107, 12.82], [9.042, 9.424, 17.514], [2.288, 7.957, 21.555], [0.525, 3.023, 23.37], [4.037, 6.843, 21.842], [5.783, 5.436, 21.356], [9.372, 2.841, 14.451], [9.415, 1.488, 17.814], [7.542, 0.216, 23.307], [5.744, -0.059, 19.195], [4.033, 3.027, 23.368], [0.532, 0.214, 23.313], [4.031, 1.592, 21.844], [0.631, 7.809, 15.673], [0.537, 6.84, 21.848], [9.359, 5.558, 19.199], [7.529, 3.026, 23.366], [4.804, 3.872, 16.292], [1.277, 4.971, 14.278], [0.475, 6.844, 19.696], [4.104, 1.182, 19.791], [9.28, 4.176, 22.943], [2.319, 7.112, 17.695], [4.296, 2.823, 17.78], [2.276, 0.18, 21.358], [0.164, 7.942, 17.67], [3.83, 4.21, 19.187], [9.377, 0.136, 19.236], [2.279, 4.175, 22.943], [4.324, 7.856, 17.05], [5.781, 2.708, 21.548], [1.561, 5.807, 16.061], [4.03, 5.467, 23.31], [0.527, 1.59, 21.841], [4.044, 8.275, 23.37], [7.55, 2.395, 17.702], [0.524, 1.44, 19.753], [5.782, 4.177, 22.937], [7.537, 8.276, 23.368], [5.788, 7.96, 21.547], [5.618, 5.429, 19.26], [0.637, 4.28, 19.603], [9.28, 5.436, 21.362], [2.239, 5.531, 19.16], [6.919, 2.856, 13.537], [9.29, 9.428, 22.939], [9.291, 7.958, 21.555], [4.033, 6.664, 19.71], [7.536, 4.099, 15.96], [0.692, 9.476, 18.966], [0.542, 8.273, 23.376], [7.451, 6.175, 19.779], [2.413, -0.019, 19.356], [0.382, 2.902, 18.23], [7.533, 1.592, 21.837], [5.79, 9.425, 22.938], [6.185, 3.676, 18.511], [4.57, 8.88, 15.475], [5.785, 0.183, 21.356], [7.528, 5.468, 23.315], [7.537, 6.843, 21.842], [4.034, 0.216, 23.312], [2.278, 2.704, 21.558], [9.286, 0.183, 21.352], [2.274, 5.432, 21.36], [8.679, 7.171, 17.984], [0.061, 5.893, 17.406], [5.696, 1.268, 17.752], [9.006, 3.822, 18.3], [0.531, 5.465, 23.32], [2.289, 9.425, 22.944], [7.534, 1.301, 19.585], [9.279, 2.71, 21.55], [5.746, 4.237, 12.27], [4.125, 9.432, 13.857], [3.424, 6.374, 15.561], [0.192, 0.133, 14.046], [3.93, 3.829, 13.684], [2.334, 1.539, 18.04], [4.335, 0.743, 13.628], [1.984, 4.242, 17.366], [5.38, 9.013, 12.586], [1.752, 2.434, 13.671], [2.487, 9.01, 13.619], [4.067, 5.602, 14.138], [1.261, 9.216, 14.765], [7.697, 9.282, 19.598], [3.543, 2.211, 14.172], [0.231, 1.856, 14.528], [1.814, 10.083, 16.236], [3.424, 1.784, 15.873], [6.429, 0.759, 12.733], [6.043, 5.052, 15.968]]}, "run_times": ["melt and quench of 2 cells with the learned potential PET-MAD, 64 runs (164 atoms): 3,118 to 6,490 s each on 4 vCPUs (AMD EPYC).", "r²SCAN relaxation in VASP, 128 runs (164 atoms): 824 to 10,440 s each on 16 vCPUs (AMD EPYC, Intel Xeon).", "HSE06 single point in VASP, 4 runs (164 atoms): 1,146 to 2,116 s each on 16 vCPUs (AMD EPYC)."]}